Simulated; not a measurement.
{"formula": "ZnMnGa4Se8", "space_group": "C2", "property": "altermagnetism and spin splitting", "method": {"name": "r²SCAN+rVV10", "program": "dft", "known_error": "Its classing of a given order agreed with a second analysis for all 137 antiferromagnets in our tests, so it is as sure as the calculated order and structure."}, "notes": ["These values belong to the calculated collinear order, which may well not be the real one, and another order would have others.", "In the calculated order, spins are opposed in half of the Mn–Mn pairs at 6.71 Å and in all at 7.89 Å. The real crystal's pattern can be another.", "The remaining notes are on the crystal's structure and ground state.", "Without a U, the gap in r²SCAN+rVV10 of a compound with moments on an open d shell can be several times too narrow.", "r²SCAN+rVV10 can choose the wrong magnetic order, or give one to a crystal that really has none."], "values": {"is_altermagnet": false, "largest_spin_moment_within_a_sphere_μB": 4.25}, "structure": {"cell": {"a": 7.892, "b": 10.853, "c": 7.894, "beta": 90.03}, "sites": [["Zn", "2a", 0, 0, 0], ["Mn", "2b", 0, 0.4986, 0.5], ["Ga", "2a", 0, 0.4984, 0], ["Ga", "2b", 0, 0.0002, 0.5], ["Ga", "4c", 0.2497, 0.2494, 0.7533], ["Se", "4c", 0.0103, 0.8673, 0.7467], ["Se", "4c", 0.0125, 0.3633, 0.2413], ["Se", "4c", 0.2425, 0.1354, 0.4904], ["Se", "4c", 0.2455, 0.6313, 0.9871]], "relaxed_in": "r²SCAN+rVV10", "starting_structure": "a calculated one from the Alexandria database"}, "ground_state": {"method": "r²SCAN+rVV10", "program": "dft", "energy_above_hull_meV_per_atom": 1, "magnetic_order": "antiferromagnetic"}, "notes_on_the_results": {"notes": ["It isn't an altermagnet, since a translation takes one spin's atoms to the other's, which makes the two spins' bands the same at every k-point. None of the orders that were searched is one."]}}